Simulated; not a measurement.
{"formula": "Zr6InSn", "space_group": "P-6m2", "property": "surface energy and work function", "of": {"face": "(1 0 -1 1)", "terminations": ["ZrSn, with ZrIn at 0.64 Å beneath it as cut", "2 Zr, with 2 Zr at 0.61 Å and ZrIn at 1.87 Å beneath it as cut"]}, "method": {"name": "r²SCAN on a slab", "program": "dft", "known_error": "In our r²SCAN tests, work functions were 0.2 eV too low on average and up to 0.7 (37 faces of 16 crystals), and five elements' mean surface energies within 21% of measurement; compounds' are untested."}, "notes": ["The surface stress is rough: in our test on one face of a metal, it went from 0.8 to 1.9 N/m with the mesh and the thickness.", "The cut breaks 21.0 Zr–Zr (3.13 to 3.20 Å), 10.5 Zr–In (3.16 Å) and 10.5 Zr–Sn (3.16 Å) bonds per nm², for the two new faces together.", "The slab's two sides differ, so its energy and stress are their means, and any pair of numbers is in the order of the terminations.", "The slab is bare and stoichiometric. A learned potential (PET-OMat) chose its cut and starting positions, from which r²SCAN relaxed it, with its middle held. A reconstruction may have been missed, and no other thickness was tried.", "The values leave out spin–orbit coupling."], "values": {"mean_surface_energy_J_per_m2": 1.79, "work_function_eV": [3.86, 3.5], "mean_tensile_surface_stress_averaged_over_directions_N_per_m": 1.7, "outer_atoms_move_out_from_slab_middle_A": [{"Zr": -0.1, "Sn": -0.07}, {"Zr": -0.21}]}, "structure": {"cell": {"a": 6.312, "c": 5.188}, "sites": [["Zr", "3j", 0.4978, 0.5022, 0], ["Zr", "3k", 0.8347, 0.1653, 0.5], ["In", "1a", 0, 0, 0], ["Sn", "1d", "1/3", "2/3", 0.5]], "relaxed_in": "r²SCAN", "starting_structure": "a calculated one from the Alexandria database", "slab": {"atoms": 24, "thickness_A": 11.3, "surface_cell": {"a": 6.31, "b": 8.17, "gamma": 67.3}}}, "ground_state": {"method": "r²SCAN", "program": "dft", "energy_above_hull_meV_per_atom": 23, "magnetic_order": "none"}, "notes_on_the_results": {"notes": ["Another cut of this face gives 1.8 J/m², as the mean of its two sides."]}, "run_times": {"this_property": ["The learned potential PET-OMat, first guess at the structure, which DFT may not use (8 atoms): 7 s on 4 vCPUs (AMD EPYC).", "The learned potential PET-OMat, screening and relaxations of candidate slabs, 3 runs (at most 112 atoms): from 37 s (1 face) to 2.6 min (12 faces) on 16 vCPUs (AMD EPYC), summing to 3.9 min.", "r²SCAN relaxation in a fixed cell, 4 runs (24 atoms, cell with vacuum, 6 steps): from 26 s to 2.2 min (both of those: 36 k-points) on 16 vCPUs, summing to 3.9 min.", "r²SCAN single point, 4 runs (24 atoms, cell with vacuum): from 24 s to 51 s (both of those: 81 k-points) on 16 vCPUs (AMD EPYC), summing to 2.5 min.", "r²SCAN single point, 3 runs (8 atoms): from 23 s (1,053 k-points) to 75 s (1,188 k-points) on 4 vCPUs (AMD EPYC), summing to 2.6 min.", "Together these used 2.9 vCPU-hours.", "These runs were for 4 cuts of its faces together."]}}